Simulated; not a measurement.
{"formula": "(AsCl4)(AsF6)", "space_group": "P4/n", "property": "Bader charges", "method": {"name": "r²SCAN+rVV10, with Bader's analysis of the density", "program": "our DFT code", "known_error": "In our tests on over 100 crystals, our DFT code's and VASP's mean charges of an element differed by 0.01 e in the median, and by about 0.3 e at most, in perchlorates, where our DFT code's match a calculation with all the electrons."}, "notes": ["Sites are numbered by element in the order of the structure's list, and are given only where an element's atoms differ by 0.05 e or more.", "A Bader charge is not an oxidation state: in a salt it's usually smaller, and in an alloy it also counts how the atoms share the space.", "Our own script averages the atoms' charges, and gives any maximum of the density on a bond between two like atoms of a non-metal or metalloid to those atoms.", "The remaining notes are on the crystal's structure and ground state.", "In a crystal of molecules, the gap in r²SCAN+rVV10 was typically 35 to 45% narrower than by G₀W₀ in our tests."], "values": {"mean_charges_e": {"As": 2.62, "Cl": -0.25, "F": -0.7}, "charges_of_unlike_sites_e": {"As1": 1.98, "As2": 3.26}, "mean_basin_volumes_Å3": {"As": 7.9, "Cl": 28.9, "F": 14.9}}, "structure": {"origin_choice": 2, "cell": {"a": 8.537, "c": 6.118}, "sites": [["As", "2a", 0.25, 0.75, 0], ["As", "2c", 0.25, 0.25, 0.3168], ["Cl", "8g", 0.059, 0.7063, 0.2001], ["F", "2c", 0.25, 0.25, 0.0354], ["F", "2c", 0.25, 0.25, 0.6024], ["F", "8g", 0.0593, 0.3233, 0.3193]], "relaxed_in": "r²SCAN+rVV10", "starting_structure": "a measured one from the Crystallography Open Database"}, "ground_state": {"method": "r²SCAN+rVV10", "program": "our DFT code", "energy_above_hull_meV_per_atom": 0, "magnetic_order": "none"}, "notes_on_the_results": {"notes": ["The remaining notes are on the crystal's structure and ground state.", "Its volume ends 7% smaller than in the measured structure from which it began. The calculation leaves out thermal and zero-point expansion."]}, "run_times": {"this_property": ["Our DFT code, r²SCAN+rVV10 single point with Bader charges (24 atoms, 90 k-points): 14 s on 16 vCPUs (AMD EPYC)."]}}